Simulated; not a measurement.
{"formula": "MgPd14Ga", "space_group": "P4/mmm", "property": "optical response and colour of a metal", "method": {"name": "r²SCAN", "program": "dft", "known_error": "In our tests on 21 metals, its reflectance near 633 nm missed the measured one by 4 percentage points in the median, but by 19 to 28 in copper, TiN and AuAl₂, and in an earlier test by 38 in VN."}, "notes": ["The spectrum is that of independent particles, without local fields or spin–orbit coupling. The free electrons' damping isn't calculated, but taken as 0.1 eV. The transitions between bands are smeared by 0.1 eV, and their lifetimes, which would smooth peaks and dips, are left out.", "A reflectance is a flat surface's at normal incidence, and the colour is that of its mirror reflection in daylight. They and ε are means over polarisations. The film is free-standing and has that mean ε, and the sunlight is AM1.5G. The sphere is far smaller than the wavelength, and a value for a range is a mean over photon energy.", "The lowest plasmon is taken as the first energy at which ε₁ rises through zero with an ε₂ under 2, or under 5 if that zero is sharp."], "structure": {"cell": {"a": 5.539, "c": 7.761}, "sites": [["Mg", "1a", 0, 0, 0], ["Pd", "1b", 0, 0, 0.5], ["Pd", "1d", 0.5, 0.5, 0.5], ["Pd", "2e", 0, 0.5, 0.5], ["Pd", "2f", 0, 0.5, 0], ["Pd", "8r", 0.2518, 0.2518, 0.2454], ["Ga", "1c", 0.5, 0.5, 0]], "relaxed_in": "r²SCAN", "starting_structure": "a calculated one from the Alexandria database"}, "values": {"unscreened_plasma_energy_of_free_electrons_eV": 4.66, "least_unscreened_plasma_energy_over_polarisations_eV": 4.21, "polarisation_of_plasmon_and_onset": "across c", "lowest_plasmon_eV": null, "interband_onset_eV": null, "reflectance_percent": {"450 nm": 61, "550 nm": 66, "633 nm": 69, "650 nm": 69}, "permittivity_at_633_nm": {"ε1": -13, "ε2": 19}, "interband_ε2": {"0.5 eV": 99, "0.75 eV": 68, "1 eV": 51, "1.25 eV": 35, "1.5 eV": 27, "2 eV": 18, "3 eV": 10, "5 eV": 5.4}, "plasmonic_quality_−ε1/ε2_at_633_nm": 0.69, "colour_CIELAB": {"L*": 85, "a*": 1, "b*": 4, "C*": 4}, "sunlight_absorbed_by_an_opaque_piece_percent": 29, "daylight_through_a_10_nm_film_percent": 24, "width_of_hyperbolic_range_eV": 0.0, "absorption_of_a_small_sphere_in_water_um2_per_um3": {"400 to 700 nm": 17, "700 to 1350 nm": 3.4}, "mean_interband_ε2_from_800_to_2500_nm": 52}, "ground_state": {"method": "r²SCAN", "program": "dft", "energy_above_hull_meV_per_atom": 16, "magnetic_order": "none"}, "notes_on_the_results": {"notes": ["The free electrons' plasma energy is 4.66 eV (4.9 across c and 4.2 along c). The plasmon is given for light polarised across c, where the crystal conducts best. That polarisation's ε₁ first rises through zero at 7.29 eV, but with an ε₂ of 2.3 that is too damped to count as a plasmon. With such a loss a zero counts only if its width is under a fifth of its energy, and this one's width is 4.93 eV. That polarisation has no plasmon up to 24 eV.", "For light polarised across c, the ε₂ of the transitions between bands is already over 1 at 0.3 eV, the lowest energy that is looked at, so no onset is given.", "The absorption of a small sphere of it in water has no strong, clear peak between 0.5 and 5 eV, but rises to 91 μm² per μm³ by 5 eV. The sphere's plasmon needs ε₁ near −3.5 and a small ε₂."]}, "run_times": {"this_property": ["r²SCAN single point with independent-particle optics (16 atoms, 256 k-points, 283 bands, k·p interpolation between the k-points): 9.6 min on 4 vCPUs (Intel Xeon)."]}}